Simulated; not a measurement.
{"formula": "Ag6ZnIn", "space_group": "P4/mmm", "property": "Bader charges", "method": {"name": "r²SCAN, with Bader's analysis of the density", "program": "our DFT code", "known_error": "In our tests on over 100 crystals, our DFT code's and VASP's mean charges of an element differed by 0.01 e in the median, and by about 0.3 e at most, in perchlorates, where our DFT code's match a calculation with all the electrons."}, "notes": ["A Bader charge is not an oxidation state: in a salt it's usually smaller, and in an alloy it also counts how the atoms share the space.", "Our own script averages the atoms' charges, and gives any maximum of the density on a bond between two like atoms of a non-metal or metalloid to those atoms.", "Electrons between the atoms, as in an electride, count as an atom's unless the density has a maximum there."], "values": {"mean_charges_e": {"Ag": -0.13, "Zn": 0.32, "In": 0.45}, "mean_basin_volumes_Å3": {"Ag": 17.9, "Zn": 14.2, "In": 18.0}}, "structure": {"cell": {"a": 5.835, "c": 4.095}, "sites": [["Ag", "2e", 0, 0.5, 0.5], ["Ag", "4j", 0.2427, 0.2427, 0], ["Zn", "1b", 0, 0, 0.5], ["In", "1d", 0.5, 0.5, 0.5]], "relaxed_in": "r²SCAN", "starting_structure": "a calculated one from the Alexandria database"}, "ground_state": {"method": "r²SCAN", "program": "our DFT code", "energy_above_hull_meV_per_atom": 18, "magnetic_order": "none"}, "notes_on_the_results": {"notes": ["The remaining notes are on the crystal's structure and ground state.", "The crystal's relaxation began in space group Amm2 with 8 atoms in the primitive cell, and ended within 0.03 Å of the higher symmetry of space group P4/mmm."]}, "run_times": {"this_property": ["Our DFT code, r²SCAN single point with Bader charges (8 atoms, 600 k-points): 35 s on 4 vCPUs (AMD EPYC)."]}}